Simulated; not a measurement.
{"formula": "Pt2Ge", "space_group": "P-62m", "property": "vacancy", "of": {"defect": "Ge vacancy", "charge": 0}, "method": {"name": "r²SCAN supercell, relaxed in a fixed cell", "program": "dft", "known_error": "In 25 pure metals the vacancy's energy was 0.3 eV from the measured one on average and up to 1.1 eV off; no alloy or metallic compound was checked, and of magnetic compounds only two oxides, whose O vacancies were 0.3 and 0.9 eV too high."}, "notes": ["An element's sites are numbered in the order in which the structure lists them.", "The values leave out spin–orbit coupling.", "The remaining notes are on the crystal's structure and ground state.", "A real form can lie above another if it is made at high pressure or temperature. DFT can also misrank two forms, as r²SCAN puts rutile above anatase, and hcp Co above bcc."], "values": {"formation_energy_with_its_atom_put_in_its_element_eV": null, "element_as": null, "change_of_net_moment_muB": null}, "structure": {"cell": {"a": 6.724, "c": 3.558}, "sites": [["Pt", "3f", 0.3782, 0, 0], ["Pt", "3g", 0.7171, 0, 0.5], ["Ge", "1a", 0, 0, 0], ["Ge", "2d", "1/3", "2/3", 0.5]], "relaxed_in": "r²SCAN", "starting_structure": "a calculated one from the Materials Project"}, "ground_state": {"method": "r²SCAN", "program": "dft", "energy_above_hull_meV_per_atom": 69, "magnetic_order": "none"}, "notes_on_the_results": {"notes": ["Its energy isn't settled. Of the 18 atoms over 5.3 Å away, it moves 3 by more than the 0.5 Å that is allowed. The largest such move is Ge's 0.89 Å, so the supercell may be too small for it, or the crystal unstable. The crystal itself has a lower form, into which the defect lets it relax. With the atom put back, the supercell of 54 atoms relaxes to 11 meV per atom under the crystal, or 0.60 eV in all. There Ge has moved furthest, by 0.87 Å, and to within 0.1 Å the space group is P-3. In a supercell of 54 atoms that repeats every 9.8 Å, the calculation gave 2.33 eV for the vacancy on Ge2, against Ge (space group Fd-3m). The vacancy is set against the supercell relaxed without it, which lies 0.60 eV under the undistorted crystal. A lone vacancy's energy in this crystal may be very different, so nothing here counts as a value. A learned potential (PET-OMat) gave DFT its first guess.", "The remaining notes are on the crystal's structure and ground state.", "The crystal lies 69 meV per atom above another structure of this formula, one built by analogy with a form of Pt₂Si, in space group I4/mmm."]}, "run_times": {"this_property": ["The learned potential PET-OMat, relaxations of a supercell with a vacancy (53 atoms, 2 defect positions): 66 s on 16 vCPUs (AMD EPYC).", "r²SCAN relaxation in a fixed cell, 4 runs (3×3×3 k-mesh): from 51 s (53 atoms, 5 steps) to 3.6 min (54 atoms, 11 steps) on 16 vCPUs (AMD EPYC), summing to 7.8 min.", "r²SCAN single point, 11 runs: from 34 s (53 atoms, 3×3×3 k-mesh) to 5.3 min (54 atoms, 175 k-points) on 16 vCPUs (AMD EPYC), summing to 16 min.", "r²SCAN single point (9 atoms, 162 k-points): 14 s on 4 vCPUs (AMD EPYC).", "Together these used 6.6 vCPU-hours.", "Its runs, timed or not, include those on the perfect crystal, but not any shared ones behind its element's energy."]}}